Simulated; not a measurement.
{"formula": "CoNi2Cu", "space_group": "P4/mmm", "property": "magnetic moments under pressure", "method": {"name": "r²SCAN, from cells of slightly less and more volume with the shape and atoms relaxed, at 0 K", "program": "dft", "known_error": "In our tests of r²SCAN on three strongly magnetic metals, the net moment's fall with pressure was within 12% of the measured one in two of them, but three times too small in YFe₂, and in 29 crystals whose d ln m/d ln V was 1 or more, another meta-GGA found no magnetic order in half, and typically differed by a factor of two in the rest."}, "notes": ["The remaining notes are on the crystal's structure and ground state.", "r²SCAN puts the magnetic metals Cr, Fe and Co too low in energy beside many of their compounds, so one that has been made can seem unstable, most of all where that element is among its competing phases.", "r²SCAN can give a metal moments that are too large, or that the real one lacks, and can choose the wrong order."], "structure": {"cell": {"a": 2.483, "c": 6.981}, "sites": [["Co", "1a", 0, 0, 0], ["Ni", "2h", 0.5, 0.5, 0.2433], ["Cu", "1b", 0, 0, 0.5]], "relaxed_in": "r²SCAN", "starting_structure": "a calculated one from the Alexandria database"}, "values": {"log_moment_slope_with_log_volume": 0.72, "hydrostatic_bulk_modulus_GPa": 199}, "ground_state": {"method": "r²SCAN", "program": "dft", "energy_above_hull_meV_per_atom": 35, "magnetic_order": "ferromagnetic"}, "notes_on_the_results": {"notes": ["With 2% less and more volume (steps of 0.02 in ln V), and the shape and atoms relaxed, in the same magnetic order, the pressure changes by +4.22 and −3.76 GPa, which is a bulk modulus of 199 GPa. Each 1% of volume changes a by 0.36% and c by 0.29%.", "The integral of the spin density's size, which is 0.95 μB per atom, changes by −1.39% when squeezed and by +1.49% when stretched, so d ln m/d ln V is 0.72. The net moment changes by −0.044 and +0.051 μB per formula unit."]}, "run_times": {"this_property": ["r²SCAN relaxation in a fixed cell, 7 runs (4 atoms, 4,800 k-points, spin-polarised): from 15 s (1 step) to 46 s (3 steps) on 16 vCPUs (Intel Xeon), summing to 3.1 min."]}}